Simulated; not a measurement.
{"formula": "Y3O2F5", "space_group": "Pnma", "property": "band gap", "method": {"name": "HSE06, without phonons or spin–orbit coupling, but for the values that name the coupling", "program": "dft"}, "values": {"band_gap_eV": 7.54, "gap_type": "direct", "valence_top_at": "Γ", "conduction_bottom_at": "Γ", "least_direct_gap_eV": 7.54, "band_gap_with_spin_orbit_eV": 7.54}, "structure": {"cell": {"a": 5.633, "b": 17.103, "c": 5.382}, "sites": [["Y", "4c", 0.2382, 0.25, 0.041], ["Y", "8d", 0.1759, 0.0973, 0.4626], ["O", "8d", 0.0365, 0.6682, 0.7962], ["F", "4c", 0.1156, 0.25, 0.6363], ["F", "8d", 0.112, 0.5132, 0.7168], ["F", "8d", 0.1638, 0.6264, 0.3278]], "relaxed_in": "r²SCAN", "starting_structure": "a guess, made by putting other elements into another crystal's structure, and relaxing or resizing it with learned potentials"}, "ground_state": {"method": "r²SCAN", "program": "dft", "energy_above_hull_meV_per_atom": 0, "band_gap_eV": 6.49, "magnetic_order": "none"}, "notes_on_the_results": {"notes": ["Spin–orbit coupling doesn't change the gap in r²SCAN on this structure, and so is taken not to change HSE06's."], "on_the_method": {"known_error": "In our tests on 19 crystals other than halides to which it gave over 6 eV, HSE06 missed the measured gap, mostly an edge of absorption, by 0.65 eV on average, and was usually too narrow."}}, "run_times": {"this_property": ["HSE06 single point with band energies (40 atoms, 12 k-points, bands at 7 k-points): 49 s on 16 vCPUs (AMD EPYC).", "r²SCAN+SOC single point with band energies (40 atoms, 18 k-points, with a search for the band edges over many further k-points): 58 s on 16 vCPUs (AMD EPYC).", "Together these used 29 vCPU-minutes.", "Of these, the runs added for a study of the band edges with spin–orbit coupling (methods run: r²SCAN+SOC) used 15 vCPU-minutes.", "A calculation may also rest on runs that weren't added for it."]}}